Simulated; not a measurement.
{"formula": "MnF3·3H2O", "space_group": "P2_1/c", "property": "orbital make-up of the electronic states", "method": {"name": "r²SCAN+U+rVV10 (U = 1.7 eV on Mn), with Löwdin's projections of the states", "program": "our DFT code", "known_error": "In our tests on eleven compounds of Cr to Ni, VASP's U, which acts on other orbitals than our DFT code's, gave the d states 1 to 9 points more of the valence edge, in one made the lowest empty state another band's, and moved the d states' centre up by up to 0.4 eV and the anion's p down by up to 0.6 in the five where those were compared, while another choice of orbitals often changes a share by 10 to 60% of itself."}, "notes": ["Our DFT code projects the states on free atoms' orbitals, made orthogonal by Löwdin's method, and our own script averages over energy, so counts and shares are approximate.", "A shell's centre is the mean energy of the middle 80% of its filled states, over all its element's atoms, and its marks are the means around their 10% and 90% points. Its count includes its share of the bonds, so a formally empty shell has one too.", "What a shell has below the lowest energy that is counted, as in the 2s bands of N, O and F, is left out, so its count can be short.", "Energies are from the valence-band top, and states are counted down to −12 eV. A shell may have gaps between its marks, so its centre is a mean and needn't be a level. Weight in a distant band can pull a mark far out, and the centre too.", "The U lowers the filled states of the shell that it acts on and raises the empty ones, so these figures depend on its size.", "The shares of the highest filled and the lowest empty state are means over any states that are degenerate with them. Those within 0.3 eV can differ, since a flatter band nearby can outweigh that state.", "The rest of the states lies in shells that aren't named, such as most elements' outer s, or in no orbital, as between the atoms. Most metals' empty p shells aren't projected on, so their neighbours' counts and shares take in part of that weight.", "The remaining notes are on the crystal's structure and ground state.", "In our tests on oxides, the gap in r²SCAN with a U missed measured ones by 0.5 eV on average, and was about as often too wide as too narrow.", "r²SCAN+U+rVV10 can choose the wrong magnetic order, or give one to a crystal that really has none."], "caution": "The crystal's structure or ground state is in some doubt; see the notes after the results.", "structure": {"cell": {"a": 8.271, "b": 9.441, "c": 6.194, "beta": 95.83}, "sites": [["Mn", "2a", 0, 0, 0], ["Mn", "2d", 0.5, 0, 0.5], ["O", "4e", 0.0156, 0.1011, 0.304], ["O", "4e", 0.2115, 0.0945, 0.9375], ["O", "4e", 0.3819, 0.7019, 0.908], ["H", "4e", 0.0219, 0.698, 0.1772], ["H", "4e", 0.1176, 0.0894, 0.3976], ["H", "4e", 0.2455, 0.0796, 0.791], ["H", "4e", 0.3072, 0.0766, 0.0421], ["H", "4e", 0.2899, 0.6877, 0.7993], ["H", "4e", 0.4412, 0.7829, 0.8575], ["F", "4e", 0.111, 0.6459, 0.6365], ["F", "4e", 0.2958, 0.0695, 0.5471], ["F", "4e", 0.4686, 0.0623, 0.2141]], "relaxed_in": "r²SCAN+U+rVV10 (U = 1.7 eV on Mn)", "starting_structure": "a measured one from the Crystallography Open Database"}, "values": {"filled_shells": {"Mn 3d": {"electrons_per_atom": 4.8, "centre_eV": -3.77, "lower_mark_eV": -6.0, "upper_mark_eV": -1.0}, "O 2p": {"electrons_per_atom": 5.1, "centre_eV": -4.44, "lower_mark_eV": -8.0, "upper_mark_eV": -1.8}, "H 1s": {"electrons_per_atom": 0.3, "centre_eV": -7.54, "lower_mark_eV": -8.2, "upper_mark_eV": -5.0}, "F 2p": {"electrons_per_atom": 5.6, "centre_eV": -3.92, "lower_mark_eV": -6.0, "upper_mark_eV": -2.4}}, "shares_within_0.3_eV_of_the_valence_band_top_percent": {"Mn 3d": 47, "O 2p": 40, "F 2p": 8, "H 1s": 1, "the rest": 5}, "shares_within_0.3_eV_of_the_conduction_band_bottom_percent": {"Mn 3d": 63, "F 2p": 22, "O 2p": 9, "H 1s": 1, "the rest": 5}, "shares_of_the_highest_filled_state_percent": {"Mn 3d": 46, "O 2p": 36, "F 2p": 13, "the rest": 4}, "shares_of_the_lowest_empty_state_percent": {"Mn 3d": 63, "F 2p": 19, "O 2p": 12, "H 1s": 1, "the rest": 5}, "other_spins_edge_below_the_valence_band_top_eV": 1.52, "other_spins_edge_above_the_conduction_band_bottom_eV": 1.96, "top_and_bottom_have_opposite_spins": false}, "ground_state": {"method": "r²SCAN+U+rVV10", "program": "our DFT code", "energy_above_hull_meV_per_atom": 0, "magnetic_order": "ferromagnetic", "kind_of_order_is_decided_in_this_method": false}, "notes_on_the_results": {"notes": ["The remaining notes are on the crystal's structure and ground state.", "Its volume ends 6% smaller than in the measured structure from which it began. The calculation leaves out thermal and zero-point expansion.", "The magnetic order is undecided, since the lowest states are too close to rank with confidence.", "The electrons with a U may settle in several states, and this is the lowest that a search found in this cell."]}, "run_times": {"this_property": ["Our DFT code, r²SCAN+U+rVV10 single point with density of states (52 atoms, 36 k-points, 378-point k-mesh for the density of states, spin-polarised): 4.2 min on 16 vCPUs (Intel Xeon)."]}}